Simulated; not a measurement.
{"material": "LaGaO₃/LaAl₀.₂₅Sc₀.₇₅O₃ on LaGaO₃(001)", "family": "junctions of perovskite oxides", "design": {"substrate": "LaGaO3", "face": "001", "first": "LaGaO3", "second": "LaAl0.25Sc0.75O3"}, "junction": "LaGaO₃/LaAl₀.₂₅Sc₀.₇₅O₃ on LaGaO₃(001)", "structure": "perovskite", "substrate": "LaGaO₃", "face": "(001)", "method": {"program": "dft", "version": "0.2.0 for most permittivities and relaxations of superlattices", "settings": "PAW at 520 eV. Each layer is relaxed in r²SCAN as a strained bulk crystal. Its band edges are those of a dielectric-dependent hybrid, which is PBE0 with its share of exact exchange set once to the inverse of the layer's electronic permittivity in r²SCAN. r²SCAN adds the shifts from a finer k-mesh and from spin–orbit coupling. The potentials at the atoms of an r²SCAN superlattice line up the two layers, whose middles are held while the interfaces relax, and the barriers are the mean of its two interfaces'."}, "check_against_measurements": {"summary": "The barrier for holes was compared with five measured junctions (Schafranek et al., 2011; Treske et al., 2015; Baniecki et al., 2017; Kim et al., 2019; Hoffmann et al., 2026), which are too few for a verdict. Two of the five are photoemission values that their authors think 0.3 and 0.4 eV too small, and two more junctions were left out since laboratories disagree. Its mean error was 0.58 eV in a value, more than the measured values' mean size of 0.34 eV, and 0.43 eV in a change between two junctions, which beats predicting no change (0.73 eV) only through one of the five. Two barriers calculated as 1.1 eV were measured as 0.16 and 0.30 eV, and one calculated as −0.54 eV as 0.15 eV. HSE06, which hadn't been chosen beforehand, did better on the same five, with 0.37 eV in a value and 0.16 eV in a change. The barrier for electrons did worse than predicting no change, with a mean error of 1.2 eV on six junctions, whose values were derived from valence offsets and gaps, or from tunnelling fits that their authors call underestimates (Kim et al., 2017 and 2019; Cho et al., 2021). Alloys and the gaps are unchecked.", "properties": {"barrier for holes": {"bar": "missed, with too few cases, an error in a change of 0.43 eV, against a bar of 0.35 and 0.73 for predicting no change, and an error in a value of 0.58 eV, against a bar of 0.17", "least_change_taken_as_resolved": "0.75 eV"}}, "failed": {"barrier for electrons": "an error in a change of 0.83 eV, against a bar of 0.13 and 0.27 for predicting no change"}}, "warnings": "An alloy is one small ordered cell, the interfaces are undoped, and the atoms don't vibrate. Whether a layer could be grown, or would relax its strain, separate or take another structure, is untested. Each bulk layer keeps a centre of inversion, so a ferroelectric is calculated unpolarised. The superlattice's free planes can polarise. In five junctions with a titanate, barring their moves in the plane changed the r²SCAN line-up by up to 0.05 eV. Relaxed in the DFT code's r²SCAN, eleven alloys' lattice constants lay from 0.1% below to 0.8% above the interpolated ones, so an alloy's strains can be out by that much. Two B cations in equal amounts are in rock-salt order, whose gap may be far from a random alloy's. The layers share an AO plane at one interface and a BO₂ plane at the other, and the barriers are the mean of the two. Those planes leave no charge even where the cations' valences differ, so any electron gas is left out.", "definitions": "The barrier for electrons is the second layer's conduction edge less the first's, and that for holes is the first's valence edge less the second's. Of the four methods, the last is the result, and the only one that the check against measurements speaks of. The substrate only sets the lattice in the plane. Strain is positive under tension, against a lattice that in an alloy is interpolated linearly between calculated ones.", "barriers_from_the_first_layer_into_the_second_eV": {"r²SCAN": {"electrons": 0.314, "holes": -0.145}, "HSE06": {"electrons": 0.613, "holes": -0.181}, "dielectric-dependent hybrid": {"electrons": 0.635, "holes": -0.174}, "that hybrid with spin–orbit coupling": {"electrons": 0.638, "holes": -0.177}}, "calculated_alignment": "staggered (type II)", "layers": [{"material": "LaGaO₃", "is_an_ordered_model_of_an_alloy": false, "strains_along_the_cell_vectors_in_the_plane_percent": [0.0, 0.0], "principal_strains_in_the_plane_percent": [0.0, 0.0], "strain_along_the_growth_percent": -0.03, "mean_bonds_A": {"Ga–O": 1.98}, "mean_B_O_B_angles_degrees": {"in the plane": 159.9, "across the plane": 157.8}, "electronic_permittivity_r2scan": 4.63, "share_of_exact_exchange": 0.216, "orbitals_of_the_edges_r2scan": {"valence": {"O 2p": 0.931, "La 5p": 0.015, "La 5d": 0.041, "La 4f": 0.008}, "conduction": {"O 2s": 0.252, "O 2p": 0.09, "Ga 4s": 0.513, "La 5s": 0.013, "La 6s": 0.073, "La 5d": 0.049, "La 4f": 0.009}}, "gap_eV": {"r²SCAN": 4.402, "HSE06": 5.435, "dielectric-dependent hybrid": 5.822, "that hybrid with spin–orbit coupling": 5.822}, "structure_before_relaxing_A": {"symbols": ["O", "O", "O", "O", "O", "O", "O", "O", "O", "O", "O", "O", "Ga", "Ga", "Ga", "Ga", "La", "La", "La", "La"], "cell": [[5.509, 0.0, 0.0], [0.0, 5.509, 0.0], [0.0, 0.0, 7.79]], "positions": [[1.239525, 1.514975, -0.194773], [3.994025, 1.239525, 0.194773], [1.514975, 4.269475, -0.194773], [4.269475, 3.994025, 0.194773], [0.275418, 0.0, 1.9475], [2.479082, 2.7545, 1.9475], [1.239525, 1.514975, 4.089773], [3.994025, 1.239525, 3.700227], [1.514975, 4.269475, 4.089773], [4.269475, 3.994025, 3.700227], [-0.275418, 0.0, 5.8425], [3.029918, 2.7545, 5.8425], [0.0, 0.0, 0.0], [2.7545, 2.7545, 0.0], [0.0, 0.0, 3.895], [2.7545, 2.7545, 3.895], [2.7545, 0.0, 1.9475], [0.0, 2.7545, 1.9475], [2.7545, 0.0, 5.8425], [0.0, 2.7545, 5.8425]]}, "structure_after_relaxing_A": {"symbols": ["O", "O", "O", "O", "O", "O", "O", "O", "O", "O", "O", "O", "Ga", "Ga", "Ga", "Ga", "La", "La", "La", "La"], "cell": [[5.509, 0.0, 0.0], [0.0, 5.509, 0.0], [0.0, 0.0, 7.788001]], "positions": [[1.243878, 1.513764, 7.500747], [3.998378, 1.240736, 0.287254], [1.510622, 4.268264, 7.500747], [4.265122, 3.995236, 0.287254], [0.379071, 0.049131, 1.947], [2.375429, 2.803631, 1.947], [1.243878, 1.513764, 4.181254], [3.998378, 1.240736, 3.606747], [1.510622, 4.268264, 4.181254], [4.265122, 3.995236, 3.606747], [5.129929, -0.049131, 5.841001], [3.133571, 2.705369, 5.841001], [0.0, 0.0, 0.0], [2.7545, 2.7545, 0.0], [0.0, 0.0, 3.894], [2.7545, 2.7545, 3.894], [2.785178, -0.117727, 1.947], [-0.030678, 2.636773, 1.947], [2.723822, 0.117727, 5.841001], [0.030678, 2.872227, 5.841001]]}}, {"material": "LaAl₀.₂₅Sc₀.₇₅O₃", "is_an_ordered_model_of_an_alloy": true, "strains_along_the_cell_vectors_in_the_plane_percent": [-2.32, -2.32], "principal_strains_in_the_plane_percent": [-2.32, -2.32], "strain_along_the_growth_percent": 2.3, "mean_bonds_A": {"Al–O": 1.933, "Sc–O": 2.069}, "mean_B_O_B_angles_degrees": {"in the plane": 152.1, "across the plane": 155.6}, "electronic_permittivity_r2scan": 4.61, "share_of_exact_exchange": 0.217, "orbitals_of_the_edges_r2scan": {"valence": {"O 2p": 0.969, "Sc 3p": 0.005, "La 5p": 0.009, "La 5d": 0.01, "La 4f": 0.006}, "conduction": {"O 2p": 0.041, "Sc 3d": 0.55, "La 5d": 0.171, "La 4f": 0.236}}, "gap_eV": {"r²SCAN": 4.572, "HSE06": 5.867, "dielectric-dependent hybrid": 6.283, "that hybrid with spin–orbit coupling": 6.283}, "structure_before_relaxing_A": {"symbols": ["O", "O", "O", "O", "O", "O", "O", "O", "O", "O", "O", "O", "Al", "Sc", "Sc", "Sc", "La", "La", "La", "La"], "cell": [[5.509, 0.0, 0.0], [0.0, 5.509, 0.0], [0.0, 0.0, 8.090277]], "positions": [[1.239525, 1.514975, -0.202236], [3.994025, 1.239525, 0.202236], [1.514975, 4.269475, -0.202236], [4.269475, 3.994025, 0.202236], [0.275479, 0.0, 2.022569], [2.479021, 2.7545, 2.022569], [1.239525, 1.514975, 4.247374], [3.994025, 1.239525, 3.842903], [1.514975, 4.269475, 4.247374], [4.269475, 3.994025, 3.842903], [-0.275479, 0.0, 6.067708], [3.029979, 2.7545, 6.067708], [0.0, 0.0, 0.0], [2.7545, 2.7545, 0.0], [0.0, 0.0, 4.045138], [2.7545, 2.7545, 4.045138], [2.7545, 0.0, 2.022569], [0.0, 2.7545, 2.022569], [2.7545, 0.0, 6.067708], [0.0, 2.7545, 6.067708]]}, "structure_after_relaxing_A": {"symbols": ["O", "O", "O", "O", "O", "O", "O", "O", "O", "O", "O", "O", "Al", "Sc", "Sc", "Sc", "La", "La", "La", "La"], "cell": [[5.509, 0.0, 0.0], [0.0, 5.509, 0.0], [0.03431, 0.028429, 8.160544]], "positions": [[1.19182, 1.501722, 7.835919], [4.051791, 1.166921, 0.32536], [1.491519, 4.370508, 7.835184], [4.351491, 4.035707, 0.324626], [0.440253, 0.091348, 1.951212], [2.332065, 2.851114, 2.026915], [1.081416, 1.703038, 4.451373], [3.838471, 1.076137, 3.700457], [1.704839, 4.461292, 4.460087], [4.461895, 3.834391, 3.709171], [5.103058, -0.06292, 6.209332], [3.211245, 2.686315, 6.133629], [0.0, 0.0, -0.0], [2.7545, 2.7545, 0.0], [0.017155, 0.014214, 4.080272], [2.771655, 2.768714, 4.080272], [2.810817, -0.144917, 1.985747], [-0.032316, 2.592883, 1.980296], [2.732493, 0.173345, 6.174797], [0.066626, 2.944546, 6.180248]]}}], "superlattice": {"thicknesses_A": {"LaAl₀.₂₅Sc₀.₇₅O₃": 22.4, "LaGaO₃": 25.3}, "atoms_held": [1, 3, 6, 8, 11, 14, 17, 20, 23, 26, 29, 31, 34, 36, 39, 42, 45, 48, 51, 53, 56, 59, 63, 66, 70, 73, 76, 79, 82, 85, 89, 92, 95, 98, 102, 105, 108, 111, 115, 118], "structure_before_relaxing_A": {"symbols": ["O", "O", "O", "O", "O", "O", "O", "O", "O", "O", "O", "O", "O", "O", "O", "O", "O", "O", "O", "O", "O", "O", "O", "O", "O", "O", "O", "O", "O", "O", "O", "O", "O", "Al", "Al", "Al", "Sc", "Sc", "Sc", "Sc", "Sc", "Sc", "Sc", "Sc", "La", "La", "La", "La", "La", "La", "La", "La", "La", "La", "La", "O", "O", "O", "O", "O", "O", "O", "O", "O", "O", "O", "O", "O", "O", "O", "O", "O", "O", "O", "O", "O", "O", "O", "O", "O", "O", "O", "O", "O", "O", "O", "O", "O", "O", "O", "O", "O", "O", "O", "Ga", "Ga", "Ga", "Ga", "Ga", "Ga", "Ga", "Ga", "Ga", "Ga", "Ga", "Ga", "Ga", "La", "La", "La", "La", "La", "La", "La", "La", "La", "La", "La", "La", "La"], "cell": [[5.509, 0.0, 0.0], [0.0, 5.509, 0.0], [0.094352, 0.07818, 47.752499]], "positions": [[1.251862, 1.551473, 47.427874], [1.19182, 1.501722, 7.835919], [1.22613, 1.530151, 15.996463], [4.086101, 1.19535, 8.485904], [4.120411, 1.223779, 16.646448], [1.551561, 4.420259, 47.427139], [1.491519, 4.370508, 7.835184], [1.525829, 4.398937, 15.995728], [4.385801, 4.064136, 8.48517], [4.420111, 4.092565, 16.645714], [0.440253, 0.091348, 1.951212], [0.474563, 0.119777, 10.111756], [0.508873, 0.148206, 18.2723], [2.332065, 2.851114, 2.026915], [2.366375, 2.879543, 10.187459], [2.400685, 2.907972, 18.348003], [1.081416, 1.703038, 4.451373], [1.115726, 1.731467, 12.611917], [1.150036, 1.759896, 20.772461], [3.838471, 1.076137, 3.700457], [3.872781, 1.104566, 11.861001], [3.907091, 1.132995, 20.021545], [1.704839, 4.461292, 4.460087], [1.739149, 4.489721, 12.620631], [1.773459, 4.51815, 20.781175], [4.461895, 3.834391, 3.709171], [4.496205, 3.86282, 11.869715], [4.530515, 3.891249, 20.030259], [5.103058, 5.44608, 6.209332], [5.137368, 5.474509, 14.369876], [3.211245, 2.686315, 6.133629], [3.245555, 2.714744, 14.294173], [3.279865, 2.743173, 22.454717], [-0.0, 0.0, -0.0], [0.03431, 0.028429, 8.160544], [0.06862, 0.056858, 16.321088], [2.78881, 2.782929, 8.160544], [2.82312, 2.811358, 16.321088], [0.017155, 0.014214, 4.080272], [0.051465, 0.042643, 12.240816], [0.085775, 0.071072, 20.40136], [2.771655, 2.768714, 4.080272], [2.805965, 2.797143, 12.240816], [2.840275, 2.825572, 20.40136], [2.810817, 5.364083, 1.985747], [2.845127, 5.392512, 10.146291], [2.879437, 5.420941, 18.306835], [5.476684, 2.592883, 1.980296], [5.510994, 2.621312, 10.14084], [0.036304, 2.649741, 18.301384], [2.732493, 0.173345, 6.174797], [2.766803, 0.201774, 14.335341], [0.066626, 2.944546, 6.180248], [0.100936, 2.972975, 14.340792], [0.135246, 3.001404, 22.501336], [1.338231, 1.591944, 24.101242], [1.338231, 1.591944, 31.889243], [1.33823, 1.591944, 39.677244], [4.09273, 1.318916, 24.67575], [4.09273, 1.318916, 32.463751], [4.09273, 1.318916, 40.251752], [3.998378, 1.240736, 0.287254], [1.604974, 4.346444, 24.101242], [1.604974, 4.346444, 31.889243], [1.604974, 4.346444, 39.677244], [4.359474, 4.073416, 24.67575], [4.359474, 4.073416, 32.463751], [4.359474, 4.073416, 40.251752], [4.265122, 3.995236, 0.287254], [0.473424, 0.127311, 26.335496], [0.473424, 0.127311, 34.123497], [0.473424, 0.127311, 41.911498], [2.469782, 2.881811, 26.335496], [2.469782, 2.881811, 34.123497], [2.469782, 2.881811, 41.911498], [1.338231, 1.591944, 28.56975], [1.338231, 1.591944, 36.357751], [1.338231, 1.591944, 44.145752], [4.09273, 1.318916, 27.995243], [4.09273, 1.318916, 35.783244], [4.09273, 1.318916, 43.571245], [1.604974, 4.346444, 28.56975], [1.604974, 4.346444, 36.357751], [1.604974, 4.346444, 44.145752], [4.359474, 4.073416, 27.995243], [4.359474, 4.073416, 35.783244], [4.359474, 4.073416, 43.571245], [5.224282, 5.538049, 22.441496], [5.224282, 5.538049, 30.229497], [5.224282, 5.538049, 38.017498], [5.224282, 5.538049, 45.805499], [3.227923, 2.783549, 30.229497], [3.227923, 2.783549, 38.017498], [3.227923, 2.783549, 45.805499], [0.094353, 0.07818, 24.388496], [0.094353, 0.07818, 32.176497], [0.094353, 0.07818, 39.964498], [2.848852, 2.83268, 24.388496], [2.848852, 2.83268, 32.176497], [2.848852, 2.83268, 39.964498], [2.7545, 2.7545, 0.0], [0.094353, 0.07818, 28.282496], [0.094353, 0.07818, 36.070497], [0.094353, 0.07818, 43.858498], [2.848852, 2.83268, 28.282496], [2.848852, 2.83268, 36.070497], [2.848852, 2.83268, 43.858498], [2.87953, 5.469453, 26.335496], [2.87953, 5.469453, 34.123497], [2.87953, 5.469453, 41.911498], [0.063675, 2.714953, 26.335496], [5.572675, 2.714953, 34.123497], [5.572675, 2.714953, 41.911498], [2.818174, 0.195907, 22.441496], [2.818174, 0.195907, 30.229497], [2.818174, 0.195907, 38.017498], [2.818174, 0.195907, 45.805499], [0.125031, 2.950407, 30.229497], [0.125031, 2.950407, 38.017498], [0.125031, 2.950407, 45.805499]]}, "structure_after_relaxing_A": {"symbols": ["O", "O", "O", "O", "O", "O", "O", "O", "O", "O", "O", "O", "O", "O", "O", "O", "O", "O", "O", "O", "O", "O", "O", "O", "O", "O", "O", "O", "O", "O", "O", "O", "O", "Al", "Al", "Al", "Sc", "Sc", "Sc", "Sc", "Sc", "Sc", "Sc", "Sc", "La", "La", "La", "La", "La", "La", "La", "La", "La", "La", "La", "O", "O", "O", "O", "O", "O", "O", "O", "O", "O", "O", "O", "O", "O", "O", "O", "O", "O", "O", "O", "O", "O", "O", "O", "O", "O", "O", "O", "O", "O", "O", "O", "O", "O", "O", "O", "O", "O", "O", "Ga", "Ga", "Ga", "Ga", "Ga", "Ga", "Ga", "Ga", "Ga", "Ga", "Ga", "Ga", "Ga", "La", "La", "La", "La", "La", "La", "La", "La", "La", "La", "La", "La", "La"], "cell": [[5.509, 0.0, 0.0], [0.0, 5.509, 0.0], [0.094352, 0.07818, 47.752499]], "positions": [[1.391551, 1.494775, 47.505637], [1.19182, 1.501722, 7.835919], [1.228772, 1.529211, 15.991952], [4.086101, 1.19535, 8.485904], [4.122674, 1.228094, 16.639019], [1.504366, 4.300801, 47.509446], [1.491519, 4.370508, 7.835184], [1.523213, 4.396627, 15.992452], [4.385801, 4.064136, 8.48517], [4.416554, 4.096814, 16.639199], [0.384004, 0.077346, 1.932361], [0.474563, 0.119777, 10.111756], [0.504254, 0.146297, 18.252627], [2.384704, 2.830677, 1.96177], [2.366375, 2.879543, 10.187459], [2.406926, 2.908881, 18.342173], [1.06607, 1.723609, 4.402371], [1.115726, 1.731467, 12.611917], [1.141134, 1.772616, 20.731957], [3.80749, 1.05678, 3.702868], [3.872781, 1.104566, 11.861001], [3.906186, 1.133862, 20.019899], [1.710996, 4.475811, 4.409047], [1.739149, 4.489721, 12.620631], [1.793986, 4.537304, 20.732209], [4.481963, 3.818554, 3.709542], [4.496205, 3.86282, 11.869715], [4.540021, 3.882563, 20.028356], [5.10741, 5.449636, 6.195998], [5.137368, 5.474509, 14.369876], [3.199251, 2.690436, 6.115285], [3.245555, 2.714744, 14.294173], [3.24579, 2.75652, 22.466788], [0.01499, 0.002245, 0.033446], [0.03431, 0.028429, 8.160544], [0.067383, 0.057997, 16.31164], [2.78881, 2.782929, 8.160544], [2.824046, 2.812369, 16.316523], [0.003727, 0.025052, 4.062263], [0.051465, 0.042643, 12.240816], [0.096138, 0.069484, 20.357256], [2.777021, 2.775301, 4.044469], [2.805965, 2.797143, 12.240816], [2.839307, 2.82871, 20.396189], [2.790992, 5.409413, 1.93639], [2.845127, 5.392512, 10.146291], [2.879609, 5.423157, 18.299234], [5.490017, 2.651294, 1.940234], [5.510994, 2.621312, 10.14084], [0.040245, 2.65416, 18.289612], [2.727549, 0.17309, 6.152843], [2.766803, 0.201774, 14.335341], [0.065349, 2.944163, 6.162345], [0.100936, 2.972975, 14.340792], [0.125385, 2.981694, 22.470781], [1.332118, 1.593595, 24.108324], [1.338231, 1.591944, 31.889243], [1.329047, 1.598129, 39.691402], [4.097306, 1.330047, 24.713425], [4.09273, 1.318916, 32.463751], [4.082145, 1.303331, 40.270331], [4.100563, 1.290561, 0.297389], [1.60021, 4.347733, 24.108787], [1.604974, 4.346444, 31.889243], [1.615148, 4.352308, 39.691662], [4.346141, 4.085775, 24.713306], [4.359474, 4.073416, 32.463751], [4.370549, 4.057278, 40.270672], [4.232841, 4.097942, 0.301484], [0.475858, 0.12813, 26.347478], [0.473424, 0.127311, 34.123497], [0.469441, 0.12456, 41.943373], [2.460906, 2.881101, 26.348525], [2.469782, 2.881811, 34.123497], [2.475341, 2.87722, 41.941245], [1.342066, 1.587016, 28.580222], [1.338231, 1.591944, 36.357751], [1.331585, 1.5909, 44.184134], [4.0964, 1.325924, 28.007744], [4.09273, 1.318916, 35.783244], [4.081286, 1.296758, 43.625919], [1.597694, 4.341755, 28.580042], [1.604974, 4.346444, 36.357751], [1.612285, 4.345529, 44.185106], [4.351064, 4.080365, 28.007471], [4.359474, 4.073416, 35.783244], [4.371674, 4.054919, 43.624753], [5.194791, 5.508147, 22.453037], [5.222916, 5.539178, 30.235023], [5.224282, 5.538049, 38.017498], [5.24674, 5.55092, 45.888621], [3.227361, 2.784798, 30.235231], [3.227923, 2.783549, 38.017498], [3.215537, 2.797998, 45.852622], [0.079713, 0.08274, 24.401654], [0.094353, 0.07818, 32.176497], [0.094842, 0.073636, 39.981965], [2.852977, 2.837338, 24.407922], [2.848852, 2.83268, 32.176497], [2.849533, 2.82837, 39.978989], [2.752663, 2.756836, 0.029645], [0.093265, 0.078899, 28.291027], [0.094353, 0.07818, 36.070497], [0.096182, 0.068504, 43.917446], [2.845856, 2.833627, 28.292088], [2.848852, 2.83268, 36.070497], [2.847191, 2.822424, 43.898531], [2.875554, 5.473905, 26.355177], [2.87953, 5.469453, 34.123497], [2.8796, 5.458136, 41.942159], [0.059929, 2.718292, 26.353163], [5.572675, 2.714953, 34.123497], [5.5721, 2.70204, 41.943494], [2.807543, 0.225444, 22.474893], [2.818456, 0.194634, 30.234116], [2.818174, 0.195907, 38.017498], [2.830601, 0.162491, 45.855319], [0.122951, 2.949021, 30.23439], [0.125031, 2.950407, 38.017498], [0.127415, 2.91961, 45.859685]]}}, "run_times": ["r²SCAN relaxation of a strained layer in the DFT code, 2 runs (20 atoms): 37 s each on 16 vCPUs (AMD EPYC).", "r²SCAN bands and permittivity of a strained layer in the DFT code (20 atoms): 237 s on 16 vCPUs (AMD EPYC).", "r²SCAN, HSE06, dielectric-dependent hybrid and spin–orbit levels of a strained layer in the DFT code, 2 runs (20 atoms): 123 to 162 s each on 16 vCPUs (AMD EPYC).", "r²SCAN relaxation of a strained layer in the DFT code, 2 runs (20 atoms): 36 to 116 s each on 16 vCPUs (AMD EPYC, Intel Xeon).", "r²SCAN bands and permittivity of a strained layer in the DFT code (20 atoms): 117 s on 16 vCPUs (Intel Xeon).", "r²SCAN relaxation of the superlattice (120 atoms): 178 s on 16 vCPUs (AMD EPYC)."]}